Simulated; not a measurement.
{"formula": "CaNb2Al4", "space_group": "I4/mmm", "property": "orbital make-up of the electronic states", "method": {"name": "r²SCAN, with Löwdin's projections of the states", "program": "our DFT code", "known_error": "In our tests on 61 crystals, our DFT code and VASP agreed within 0.05 eV on a centre and 1 point on a share nine times in ten, but another choice of orbitals often changes a share by 10 to 60% of itself, and typically moves a centre by 0.1 eV, or by 0.3 for an early metal's d and 0.7 for a metal's p."}, "notes": ["Our DFT code projects the states on free atoms' orbitals, made orthogonal by Löwdin's method, and our own script averages over energy, so counts and shares are approximate.", "A shell's centre is the mean energy of the middle 80% of its filled states, over all its element's atoms, and its marks are the means around their 10% and 90% points. Its count includes its share of the bonds, so a formally empty shell has one too.", "Energies are from the Fermi level, and states are counted down to −17 eV. A shell may have gaps between its marks, so its centre is a mean and needn't be a level. Weight in a distant band can pull a mark far out, and the centre too.", "Densities of states are of both spins, and are converged to about 5%, except beside narrow peaks and in dips. Those at the Fermi level are averaged over about 0.1 eV, so beside a steep edge they take in its tail.", "The rest of the states lies in shells that aren't named, such as most elements' outer s, or in no orbital, as between the atoms. Most metals' empty p shells aren't projected on, so their neighbours' counts and shares take in part of that weight.", "The empty d shell of Ca is projected on for the shares, and not for the counts.", "The d shell of Ca is wide enough to take in part of the neighbours' states, so its weight at the Fermi level can be too high."], "structure": {"cell": {"a": 7.002, "c": 5.366}, "sites": [["Ca", "2a", 0, 0, 0], ["Nb", "4d", 0, 0.5, 0.25], ["Al", "8h", 0.3037, 0.3037, 0]], "relaxed_in": "r²SCAN", "starting_structure": "a calculated one from the Alexandria database"}, "values": {"filled_shells": {"Nb 4d": {"electrons_per_atom": 4.5, "centre_eV": -1.89, "lower_mark_eV": -4.5, "upper_mark_eV": -0.3}, "Al 3p": {"electrons_per_atom": 2.3, "centre_eV": -2.71, "lower_mark_eV": -6.1, "upper_mark_eV": -0.7}}, "states_at_the_fermi_level_per_eV_per_atom": 0.77, "mean_states_per_eV_per_atom_in_ranges_from_the_fermi_level": {"−1.5 to 0 eV": 0.69, "−0.3 to 0 eV": 0.75, "0 to 0.3 eV": 0.58, "0 to 1.5 eV": 0.44}, "shares_at_the_fermi_level_percent": {"Nb 4d": 50, "Al 3p": 28, "Ca 3d": 11, "the rest": 11}, "states_at_the_fermi_level_per_eV_per_atom_of_its_element": {"Ca 3d": 0.61, "Nb 4d": 1.34, "Al 3p": 0.37}}, "ground_state": {"method": "r²SCAN", "program": "our DFT code", "energy_above_hull_meV_per_atom": 72, "magnetic_order": "none"}, "notes_on_the_results": {"notes": ["Within 1.5 eV of the Fermi level the density of states, per eV and atom and averaged over about 0.1 eV, is highest (1.00) at −1.05 eV. It stays above half of that from −2.33 to −0.68 eV, which reaches beyond those 1.5 eV. Within 1.5 eV of the Fermi level it is lowest (0.32) at +0.40 eV."]}, "run_times": {"this_property": ["Our DFT code, r²SCAN single point with density of states, 2 runs (7 atoms, 8×8×8 k-mesh, 16×16×16 k-mesh for the density of states): 7 to 11 s each on 16 vCPUs (AMD EPYC).", "Of these, the runs added for the analysis of the shells (methods run: r²SCAN) used 2.9 vCPU-minutes.", "Of these, the runs added for the analysis of the Fermi level (methods run: r²SCAN) used 1.9 vCPU-minutes.", "A calculation may also rest on runs that weren't added for it."]}}